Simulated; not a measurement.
{"formula": "ScAg4", "space_group": "I4/m", "property": "pair of antisites", "of": {"defect": "Ag and Sc on each other's sites", "charge": 0}, "method": {"name": "r²SCAN supercell, relaxed in a fixed cell", "program": "dft", "known_error": "It wasn't checked against measurement; in our tests larger cells changed it by up to 0.52 eV, and may change it by more where the two atoms aren't neighbours or leave their sites."}, "notes": ["Two nearby atoms of unlike elements, from among Ag and Sc, were exchanged in a supercell of 60 atoms that repeats every 9.3 Å, and all atoms were relaxed in the fixed cell."], "values": {"energy_to_exchange_two_nearby_atoms_eV": 1.34}, "structure": {"cell": {"a": 6.604, "c": 4.069}, "sites": [["Sc", "2a", 0, 0, 0], ["Ag", "8h", 0.1997, 0.4003, 0]], "relaxed_in": "r²SCAN", "starting_structure": "a measured one from the Crystallography Open Database"}, "ground_state": {"method": "r²SCAN", "program": "dft", "energy_above_hull_meV_per_atom": 0, "magnetic_order": "none"}, "notes_on_the_results": {"notes": ["The cheapest pair is Ag–Sc (2.95 Å), whose exchange takes 1.34 eV.", "The mean distance to the atoms that were nearest to each site goes from 2.93 to 2.96 Å with Sc on Ag's site (10 Ag and 2 Sc, which end at 2.81 to 3.18 Å) and from 2.93 to 2.91 Å with Ag on Sc's site (1 Sc and 11 Ag).", "A learned potential (PET-OMat) gave DFT its first guesses, and found no other low minimum by pushing the atoms around this pair, leaving aside any in which it goes back. Also relaxed: Ag–Sc (2.92 Å), 0.04 eV higher."]}, "run_times": {"this_property": ["The learned potential PET-OMat, relaxations of a supercell with an antisite pair (60 atoms, 2 defect positions): 32 s on 16 vCPUs (AMD EPYC).", "r²SCAN relaxation in a fixed cell, 3 runs (60 atoms, 3×3×3 k-mesh): from 69 s (3 steps) to 2.0 min (4 steps) on 16 vCPUs (AMD EPYC), summing to 4.6 min.", "r²SCAN single point, 7 runs: from 27 s (5 atoms, 1,728 k-points) to 5.6 min (60 atoms, 3×3×3 k-mesh, spin-polarised) on 16 vCPUs (AMD EPYC), summing to 25 min.", "r²SCAN single point (5 atoms, 324 k-points): 8 s on 4 vCPUs (AMD EPYC).", "Together these used 8.0 vCPU-hours.", "Its runs, timed or not, include those on the perfect crystal."]}}